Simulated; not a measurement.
{"formula": "Ba3RhO5", "space_group": "P4/mbm", "property": "orbital make-up of the electronic states", "method": {"name": "r²SCAN, with Löwdin's projections of the states", "program": "our DFT code", "known_error": "In our tests on 61 crystals, our DFT code and VASP agreed within 0.05 eV on a centre and 1 point on a share nine times in ten, but another choice of orbitals often changes a share by 10 to 60% of itself, and typically moves a centre by 0.1 eV, or by 0.3 for an early metal's d and 0.7 for a metal's p."}, "notes": ["Our DFT code projects the states on free atoms' orbitals, made orthogonal by Löwdin's method, and our own script averages over energy, so counts and shares are approximate.", "A shell's centre is the mean energy of the middle 80% of its filled states, over all its element's atoms, and its marks are the means around their 10% and 90% points. Its count includes its share of the bonds, so a formally empty shell has one too.", "What a shell has below the lowest energy that is counted, as in the 2s bands of N, O and F, is left out, so its count can be short.", "Energies are from the valence-band top, and states are counted down to −12 eV, or −17 for Ba 5p. A shell may have gaps between its marks, so its centre is a mean and needn't be a level. Weight in a distant band can pull a mark far out, and the centre too.", "The shares of the highest filled and the lowest empty state are means over any states that are degenerate with them. Those within 0.3 eV can differ, since a flatter band nearby can outweigh that state.", "The rest of the states lies in shells that aren't named, such as most elements' outer s, or in no orbital, as between the atoms. Most metals' empty p shells aren't projected on, so their neighbours' counts and shares take in part of that weight.", "The empty d shell of Ba is projected on for the shares, and not for the counts.", "The d shell of Ba is wide enough to take in part of the neighbours' states, so its weight in the filled states can be too high.", "These states are calculated without spin–orbit coupling, which would split Ba 5p.", "The remaining notes are on the crystal's structure and ground state.", "r²SCAN can choose the wrong magnetic order, or give one to a crystal that really has none."], "caution": "The crystal's structure or ground state is in some doubt; see the notes after the results.", "structure": {"cell": {"a": 7.203, "c": 6.214}, "sites": [["Ba", "2a", 0, 0, 0], ["Ba", "4h", 0.1747, 0.6747, 0.5], ["Rh", "2d", 0, 0.5, 0], ["O", "2b", 0, 0, 0.5], ["O", "8k", 0.3668, 0.8668, 0.2126]], "relaxed_in": "r²SCAN", "starting_structure": "a calculated one from the Alexandria database"}, "values": {"filled_shells": {"Ba 5p": {"electrons_per_atom": 5.9, "centre_eV": -11.64, "lower_mark_eV": -12.7, "upper_mark_eV": -10.2}, "Rh 4d": {"electrons_per_atom": 7.0, "centre_eV": -4.07, "lower_mark_eV": -6.1, "upper_mark_eV": -1.2}, "O 2p": {"electrons_per_atom": 5.1, "centre_eV": -2.52, "lower_mark_eV": -5.4, "upper_mark_eV": -0.7}}, "shares_within_0.3_eV_of_the_valence_band_top_percent": {"O 2p": 85, "Ba 5d": 6, "Rh 4d": 2, "the rest": 7}, "shares_within_0.3_eV_of_the_conduction_band_bottom_percent": {"Rh 4d": 48, "O 2p": 46, "Ba 5d": 4, "the rest": 2}, "shares_of_the_highest_filled_state_percent": {"O 2p": 90, "Ba 5d": 2, "the rest": 8}, "shares_of_the_lowest_empty_state_percent": {"Rh 4d": 51, "O 2p": 38, "Ba 5d": 10, "the rest": 1}, "other_spins_edge_below_the_valence_band_top_eV": 0.17, "other_spins_edge_above_the_conduction_band_bottom_eV": 3.07, "top_and_bottom_have_opposite_spins": false}, "ground_state": {"method": "r²SCAN", "program": "our DFT code", "energy_above_hull_meV_per_atom": 74, "magnetic_order": "ferromagnetic"}, "notes_on_the_results": {"notes": ["The highest energy at which Ba 5p holds most of the states is −10.55 eV, and the next band begins 4.15 eV above that.", "The remaining notes are on the crystal's structure and ground state.", "Without a U, the gap in r²SCAN of a compound with moments on an open d shell can be several times too narrow.", "The ground state leaves out spin–orbit coupling, which is strong on Rh, and can change or remove the moments, and with them the order and any gap."]}, "run_times": {"this_property": ["Our DFT code, r²SCAN single point with density of states, 2 runs (18 atoms, 80 k-points, 576-point k-mesh for the density of states, spin-polarised): 37 to 87 s each on 16 vCPUs.", "Of these, the runs added for the analysis of the shells (methods run: r²SCAN) used 9.9 vCPU-minutes.", "Of these, the runs added for the analysis of the band edges (methods run: r²SCAN) used 23 vCPU-minutes.", "A calculation may also rest on runs that weren't added for it."]}}